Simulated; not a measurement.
{"formula": "K4SiS4", "space_group": "P4_2/nmc", "property": "relaxed structure and formation energy", "method": {"name": "r²SCAN+rVV10", "program": "dft", "known_error": "On compounds with a large volume per atom in our tests, it missed measured formation enthalpies by 0.06 eV per atom and volumes by 1.7% on average. Its competing phases and elements may have used any of our builds. Put on one zero, their energies agreed within 0.13 meV per atom in nine of ten, but about one magnetic run in fifty ended in another state."}, "notes": ["A learned potential took the relaxation's first steps, and DFT finished it. No distortion of lower symmetry was looked for, except any that an order of spins or orbitals brings, so the crystal may be unstable against one.", "The hull is built from a list of measured and predicted phases of these elements, in the same method. Most of those were relaxed by a learned potential and then loosely by DFT, which in a few left the potential's cell as it was.", "The formation energy is relative to bcc K, diamond Si and orthorhombic S₈.", "The gap in r²SCAN+rVV10 is typically 20 to 30% too narrow, by our tests."], "structure": {"origin_choice": 2, "cell": {"a": 8.673, "c": 6.641}, "sites": [["K", "8g", 0.25, 0.0257, 0.5966], ["Si", "2a", 0.75, 0.25, 0.75], ["S", "8g", 0.25, 0.5449, 0.0705]], "relaxed_in": "r²SCAN+rVV10", "before_relaxation": {"source": "a calculated one from the Alexandria database", "space_group": "P4_2/nmc", "origin_choice": 2, "cell": {"a": 8.79, "c": 6.798}, "sites": [["K", "8g", 0.25, 0.0237, 0.5981], ["Si", "2a", 0.75, 0.25, 0.75], ["S", "8g", 0.25, 0.5467, 0.0723]]}}, "values": {"formation_energy_eV_per_atom": -1.372, "energy_above_hull_meV_per_atom": 20, "cohesive_energy_eV_per_atom": 3.68, "band_gap_eV": 3.39, "gap_is_direct": true, "least_direct_gap_eV": 3.39, "density_g_per_cm3": 2.08, "volume_Å3_per_atom": 27.75, "magnetic_order": "none", "dimensions_of_bonding": 3, "is_polar": false, "nearest_neighbours_Å": {"Si–S": 2.14, "K–S": 3.18}, "neighbours": {"K": "6 S at 3.18 to 3.55 Å and 1 Si at 3.32 Å", "Si": "4 S at 2.14 Å [SiS₄ tetrahedron]", "S": "1 Si at 2.14 Å and 6 K at 3.18 to 3.55 Å"}, "shortest_distances_of_other_pairs_Å": {"K–K": 3.89}, "lowest_mixture_of_other_formulas": [{"formula": "K3SiS3", "space_group": "C2/m", "share_of_atoms": 0.778, "formation_energy_eV_per_atom": -1.355, "structure_is_by_analogy": true}, {"formula": "K2S2", "space_group": "P-62m", "share_of_atoms": 0.222, "formation_energy_eV_per_atom": -1.119, "structure_is_from": "the Materials Project"}], "energy_above_that_mixture_meV_per_atom": -69}, "notes_on_the_results": {"notes": ["The crystal lies 20 meV per atom above another structure of this formula, one built by analogy with a form of K₄GeS₄, in space group P-43n. That structure has a formation energy of −1.392 eV per atom and 27.8 Å³ per atom, and is listed with 72 atoms in its primitive cell. On its own mesh of k-points, that structure's gap is 3.8 eV in r²SCAN+rVV10.", "The relaxed crystal is itself among the listed phases, one from Alexandria.", "No moments survive from a start with parallel spins.", "The band gap is direct, at Γ."]}, "run_times": {"relaxation_and_ground_state": ["The learned potential PET-MAD, first guess at the structure, which DFT may not use (18 atoms): 10 s on 4 vCPUs (Intel Xeon).", "r²SCAN+rVV10 single point, 2 runs (18 atoms): 9 s (72 k-points) and 19 s (24 k-points, spin-polarised) on 4 vCPUs (Intel Xeon).", "r²SCAN+rVV10 relaxation (18 atoms, 24 k-points, 6 steps): 12 s on 4 vCPUs (Intel Xeon 6975P-C).", "r²SCAN+rVV10 single point with band energies (18 atoms, 24 k-points, bands at 58 k-points): 9 s on 16 vCPUs (AMD EPYC).", "r²SCAN+rVV10 single point with band energies (18 atoms, 24 k-points, bands at 5 k-points): 19 s on 4 vCPUs (Intel Xeon Platinum 8259CL).", "Together these used 7.0 vCPU-minutes."]}}